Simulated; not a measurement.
{"formula": "CuSiO3·H2O", "space_group": "R-3", "property": "the elastic constants, and the bulk, shear and Young's moduli", "method": {"name": "small strains, starting from the crystal as relaxed in LDA", "program": "our DFT code", "run_in": "LDA", "as_run": ["Our DFT code strained the relaxed crystal, in LDA."], "in_general": "The cell is strained slightly along each independent direction, its atoms are relaxed, and the elastic constants are read from the stresses, in the ground state's own method and magnetic order. The moduli are Hill's means for a dense polycrystal at 0 K. They say how a perfect crystal gives at first, and nothing of when it yields or breaks. Our DFT code, VASP or ABINIT gives the forces and stresses, and our own scripts fit the constants to them. Outside our DFT code they also relax the atoms, and they correct VASP's stress for its cutoff."}, "notes": ["Our DFT code strained the relaxed crystal, in LDA."], "structure": {"cell": {"a": 14.379, "c": 7.627}, "sites": [["Cu", "18f", -0.0023, 0.4049, 0.4262], ["H", "18f", 0.0283, 0.1519, 0.97], ["H", "18f", 0.062, 0.8844, 0.1911], ["Si", "18f", 0.0384, 0.8223, 0.5444], ["O", "18f", 0.016, 0.7145, 0.4409], ["O", "18f", 0.0487, 0.8676, 0.0643], ["O", "18f", 0.068, 0.5588, 0.3861], ["O", "18f", 0.0752, 0.1813, 0.4116]], "relaxed_in": "LDA", "starting_structure": "a measured one from the Crystallography Open Database"}, "values": {"bulk_modulus_in_GPa": 100, "shear_modulus_in_GPa": 43, "Young's_modulus_in_GPa": 113}, "notes_on_the_results": {"notes": ["Elastic constants in GPa (atoms relaxed under strains of about 1%, x along a and y in the plane of a and b): C₁₁ = 161, C₁₂ = 75.1, C₁₃ = 61.8, C₃₃ = 182, C₄₄ = 41.3, C₁₄ = 11.7, C₁₅ = 5.0.", "A polycrystal, by Hill's mean: bulk modulus 100 GPa, shear modulus 43.3 GPa, Young's modulus 113 GPa, Poisson's ratio 0.31."]}, "run_times": {"this_calculation": ["Our DFT code, LDA relaxation in a fixed cell for the elastic constants, 5 runs (96 atoms, 81 k-points, spin-polarised): from 54 s (4 steps) to 6.3 min (7 steps) on 16 vCPUs, summing to 19 min.", "Our DFT code, LDA single point for the elastic constants (96 atoms, 81 k-points, spin-polarised): 46 s on 16 vCPUs (Intel Xeon).", "Together these used 5.4 vCPU-hours."]}}